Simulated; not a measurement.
{"formula": "Ni4IrPt4", "space_group": "I4/mmm", "property": "electric field gradients and quadrupole couplings", "method": {"name": "r²SCAN", "program": "our DFT code", "known_error": "These runs use our DFT code's usual PAW data, as the ground state did."}, "notes": ["The gradients are for atoms at rest. Vzz is the tensor's principal value of largest size. A coupling is the size of eQVzz/h, for the isotope's tabulated quadrupole moment Q (Stone, IAEA, INDC(NDS)-0833, 2021).", "Spin–orbit coupling is left out, which can move the gradients at and beside Ir and Pt. In our tests it moved some heavy elements' by next to nothing, and Bi's in Bi₂Se₃ by over half.", "We haven't compared a gradient at Pt with measurement, so the known error doesn't cover it.", "The gradients are those of the magnetic state, whose order, uneven filling of the orbitals or slight distortion can give a site a gradient or an asymmetry that the structure's symmetry forbids. Where it makes a site's atoms differ, the largest is given. An NQR line leaves out the hyperfine field of that order, which would split it.", "The remaining notes are on the crystal's structure and ground state.", "The magnetic orders were compared without spin–orbit coupling, which is strong on Ir, and can change which is lowest.", "r²SCAN can give a metal moments that are too large, or that the real one lacks, and can choose the wrong order."], "caution": "Some of these results are doubtful; see the notes after them.", "structure": {"cell": {"a": 8.036, "c": 3.719}, "sites": [["Ni", "8h", 0.3379, 0.3379, 0], ["Ir", "2a", 0, 0, 0], ["Pt", "8i", 0.3243, 0, 0]], "relaxed_in": "r²SCAN", "starting_structure": "a calculated one from the Alexandria database"}, "values": {"sites": {"Ni": {"Vzz_1e21_V_per_m2": 1.28, "asymmetry": 0.39, "isotope": "61Ni", "quadrupole_coupling_size_MHz": 5.01, "highest_NQR_line_MHz": 2.57}, "Ir": {"Vzz_1e21_V_per_m2": 13.4, "asymmetry": 0.0, "Vzz_axis": "along c", "isotope": "191Ir", "quadrupole_coupling_size_MHz": 264, "highest_NQR_line_MHz": 132}, "Pt": {"Vzz_1e21_V_per_m2": 2.78, "asymmetry": 0.29}}}, "ground_state": {"method": "r²SCAN", "program": "our DFT code", "energy_above_hull_meV_per_atom": 60, "magnetic_order": "ferromagnetic"}, "notes_on_the_results": {"notes": ["By Löwdin's projections in our DFT code, Ir's d orbitals hold 7.96 electrons, and dxy + dx²−y² − (dxz + dyz)/2 − dz² is −0.06, with z along the axis of Vzz. These counts move charge from anions to cations, so they compare only between sites with like neighbours, and to about 0.03 electron. A positive imbalance makes Vzz more positive, but uneven p orbitals, which aren't counted, often outweigh it.", "The gradient at Pt is what is left of large parts that cancel.", "The gradient at Ir is less sure than the known error says.", "The gradient at Ni is less sure than the known error says. In our repeats of gradients over 0.3 × 10²¹ V/m² that passed our other checks, our DFT code's and VASP's sizes differed by over a quarter at 17 of 48 sites of Ni, against 4% of the sites of most other elements.", "At Ni and Pt, a coarser mesh of k-points may change the gradient by up to a quarter, or by 0.04 × 10²¹ V/m² where it is small."]}, "run_times": {"this_property": ["Our DFT code, r²SCAN single point with electric field gradients (9 atoms, 3,993 k-points, spin-polarised): 43 s on 16 vCPUs (Intel Xeon).", "Our DFT code, r²SCAN single point with electric field gradients on a coarser k-mesh as a check (9 atoms, 1,536 k-points, spin-polarised): 3.9 min on 4 vCPUs (Intel Xeon).", "Our DFT code, r²SCAN single point (9 atoms, 1,080 k-points, spin-polarised): 57 s on 16 vCPUs (AMD EPYC).", "Together these used 42 vCPU-minutes."]}}